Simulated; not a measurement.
{"material": "amorphous Hf₅₄Si₄₆ oxynitride with 50% N", "nominal_atomic_percent": {"Hf": 20.77, "N": 30.77, "O": 30.77, "Si": 17.69}, "how_its_cells_were_made": "The learned potential PET-MAD-S 1.6 cooled 6 melts of about 100 atoms (starting temperature 4200 to 4400 K) at 93 to 98 K/ps, with its pressure corrected to DFT's, to 45% of their starting temperature, and then to 300 K in a few ps. VASP, in r²SCAN+rVV10 without spin, then relaxed each glass's atoms and volume at 0 K. Springs kept the hot anions from pairing. So fast a quench leaves more disorder than a real glass has, and the composition may really crystallise or unmix.", "cell": "Number 2 of 6. One cell's values scatter about the glass's.", "atoms_in_the_cell": {"Hf": 20, "N": 30, "O": 31, "Si": 18}, "structure": {"method": "A learned potential's quench, last relaxed in r²SCAN+rVV10 by our DFT code.", "cubic_cell_side_angstrom": 10.685, "positions_angstrom": {"Hf": [[0.13, 7.31, 1.73], [4.7, 5.95, 8.68], [6.32, 0.78, 4.68], [0.82, 0.15, 6.09], [10.28, 7.57, 6.94], [8.63, 10.44, 7.13], [1.65, 1.79, 0.91], [3.82, 4.53, 3.32], [5.47, 1.43, 1.45], [4.62, 8.9, 10.39], [3.35, 1.23, 4.1], [7.78, 8.48, 1.62], [9.3, 2.62, 8.87], [7.23, 4.9, 0.4], [3.43, 3.2, 6.45], [7.63, 5.02, 7.23], [7.45, 7.47, 9.3], [7.2, 4.24, 3.9], [0.02, 10.21, 9.7], [5.58, 9.26, 7.26]], "N": [[4.11, 7.99, 6.47], [0.47, 2.06, 9.64], [9.46, 8.42, 2.72], [1.69, 3.88, 7.62], [7.46, 0.99, 1.0], [4.95, 0.52, 3.12], [4.07, 3.02, 1.92], [2.54, 3.54, 10.48], [9.82, 1.33, 6.34], [5.67, 2.98, 10.48], [6.78, 5.51, 9.06], [8.66, 0.62, 9.07], [0.66, 5.85, 0.09], [8.03, 6.81, 0.54], [0.7, 3.49, 1.74], [3.27, 5.39, 6.41], [4.38, 7.0, 4.15], [1.17, 6.76, 8.06], [3.05, 7.24, 10.04], [5.45, 7.8, 8.88], [0.41, 6.01, 5.79], [2.83, 9.77, 4.49], [2.69, 5.59, 1.85], [10.07, 3.63, 4.38], [4.73, 5.34, 0.04], [6.69, 9.38, 10.54], [8.1, 10.65, 3.69], [0.05, 9.62, 7.65], [0.23, 10.12, 4.26], [4.7, 7.7, 1.45]], "O": [[1.92, 0.66, 2.63], [8.51, 4.23, 2.23], [2.8, 3.31, 4.43], [9.65, 1.82, 2.41], [10.53, 5.89, 3.12], [4.73, 1.78, 5.56], [0.42, 8.27, 10.24], [1.57, 10.68, 0.09], [6.82, 0.24, 6.57], [4.01, 9.96, 8.49], [8.64, 3.75, 10.27], [7.55, 8.86, 7.8], [8.43, 5.56, 5.0], [6.97, 2.26, 3.09], [9.18, 9.76, 0.33], [4.78, 3.78, 8.01], [5.88, 5.98, 6.6], [6.0, 5.47, 2.48], [5.35, 4.3, 4.64], [5.49, 1.29, 8.5], [2.96, 1.79, 8.55], [9.08, 8.85, 5.57], [7.3, 3.09, 8.07], [8.8, 6.6, 7.83], [6.75, 7.93, 3.2], [7.7, 2.92, 5.44], [1.55, 8.56, 2.3], [9.44, 3.84, 7.09], [2.26, 1.45, 5.99], [5.45, 9.56, 5.13], [4.21, 0.46, 0.02]], "Si": [[8.17, 1.18, 2.51], [4.06, 8.68, 4.89], [9.34, 2.84, 5.75], [1.53, 4.69, 0.9], [1.35, 7.0, 9.71], [5.88, 2.84, 8.8], [4.08, 0.77, 9.09], [1.58, 9.81, 3.31], [1.6, 5.5, 6.98], [4.48, 6.45, 5.83], [5.48, 7.05, 2.81], [4.24, 3.76, 0.34], [10.1, 5.36, 4.59], [1.77, 2.94, 8.99], [9.34, 9.48, 4.03], [9.96, 3.43, 2.63], [7.88, 10.63, 10.45], [3.67, 6.5, 0.78]]}}, "density": {"method": "The volume that VASP's r²SCAN+rVV10 gave after the learned potential's quench.", "known_error": "It was 4% from the measured density (root mean square) in 45 oxide glasses and dense films.", "g_per_cm3": 6.8}, "thermal_conductivity": {"method": "Calculated by the harmonic theory of Allen and Feldman, in r²SCAN+rVV10 without spin, by our plane-wave PAW DFT code. That relaxed the cell's atoms again at its volume, to 0.003 eV/Å, and found its force constants by perturbation theory, at 500 eV and Γ. They were interpolated to 4×4×4 wavevectors, with the long-ranged forces of the Born charges. A mode's diffusivity sums its couplings to the others by the heat flux, and we gave that sum's delta function a Gaussian's standard deviation of 1.4 meV, which is four spacings of the lower half of the modes. The modes have Bose–Einstein statistics, and the structure is frozen at every temperature. Anharmonicity, the long free paths of sound waves, any electrons' heat and a film's interfaces are left out.", "known_error": "It usually reads low, and it failed its check on films. For about 55 bulk oxide glasses at room temperature, it gave a median 0.8 of the measured value, and 0.65 to 1.1 for eight in ten. About a quarter of those were measured as diffusivities, which we multiplied by our own heat capacities. For 19 oxide and nitride films the median was 0.8 too, but that range was 0.5 to 1.6, and it predicted the changes between one laboratory's films no better than assuming none. In–Zn and In–Ga–Zn oxides read 0.45 to 0.75, and no oxide of Hf or Zr could be checked. Other temperatures are nearly unchecked, and the cold values can be much lower still, as Si₃N₄'s was at 100 K.", "at_300_k_w_per_m_k": 0.703, "along_x_y_and_z_at_300_k_w_per_m_k": [0.643, 0.72, 0.746], "by_temperature_w_per_m_k": {"100 K": 0.33, "150 K": 0.456, "200 K": 0.559, "250 K": 0.64, "300 K": 0.703, "400 K": 0.79, "500 K": 0.843, "600 K": 0.878}}, "dielectric_response": {"method": "Perturbation theory in r²SCAN+rVV10 by our DFT code, on a shifted 2×2×2 mesh, with the ions' part from the harmonic modes at Γ. One soft mode can dominate that part in a cell.", "known_error": "These weren't themselves checked against measurements. In 356 oxide cells both constants were a median 2% above those of a method in VASP, whose static constant erred by about 25% against measured oxides. That one was 1.6 to 1.8 times too high for five of nine films with much La or Zr, and only 0.4 to 0.6 of the four highest measured constants, those of Nb₂O₅, SrTa₂O₆, LaLuO₃ and a bismuth borate.", "electronic_dielectric_constant": 4.55, "static_dielectric_constant": 17.5, "mean_born_charges_e": {"Hf": 4.69, "N": -2.73, "O": -2.33, "Si": 3.36}}, "run_times": ["r²SCAN+rVV10 relaxation, perturbation theory with a field and Allen–Feldman sums in our DFT code (99 atoms): 634 s on 16 vCPUs (AMD EPYC)."]}